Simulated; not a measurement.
{"formula": "Lu2TiO5", "space_group": "Pnma", "property": "spin–orbit splittings at the band edges", "method": {"name": "r²SCAN with spin–orbit coupling", "program": "dft", "known_error": "In our tests on 11 semiconductors with no atom heavier than tellurium, r²SCAN's split-off energies were typically 5% under the measured ones (in Carrier and Wei, arXiv:cond-mat/0403409), while its gaps are usually too narrow, and its spin splittings have had only one test against measurement (Sakano et al., arXiv:1205.3005)."}, "notes": ["The bands, and so the gap, were made self-consistent with spin–orbit coupling, with no atom moved.", "The crystal has an inversion, which with time reversal keeps every level twofold, so no band's spins are split.", "r²SCAN puts lutetium's filled 4f level too high, so it may form the valence top here or mix into it, where a real crystal's doesn't.", "Coordinates of k are in the reciprocal axes of the conventional cell.", "The remaining notes are on the crystal's structure and ground state.", "In a wide-gap oxide of Ti, V, Nb, Ta, Mo or W, the gap in r²SCAN is typically 0 to 15% below the measured edge of absorption, by our tests."], "caution": "Some of these results are doubtful; see the notes after them.", "values": {"r²SCAN_gap_without_the_coupling_eV": 3.41, "r²SCAN_gap_with_the_coupling_eV": 3.27, "valence_top_at": "Γ", "conduction_bottom_at": "near k = (0.47, 0, 0.06)", "valence_spin_splitting_meV": 0, "valence_spin_splitting_coefficient_α_eV_Å": 0, "conduction_spin_splitting_meV": 0, "conduction_spin_splitting_coefficient_α_eV_Å": 0}, "structure": {"cell": {"a": 7.251, "b": 3.573, "c": 15.155}, "sites": [["Lu", "4c", 0.0883, 0.25, 0.0895], ["Lu", "4c", 0.1444, 0.25, 0.7342], ["Ti", "4c", 0.1236, 0.25, 0.426], ["O", "4c", 0.2808, 0.25, 0.3292], ["O", "4c", 0.3472, 0.25, 0.5019], ["O", "4c", 0.3919, 0.25, 0.1493], ["O", "4c", 0.4216, 0.25, 0.9537], ["O", "4c", 0.4146, 0.25, 0.679]], "relaxed_in": "r²SCAN", "starting_structure": "a calculated one from the Materials Project"}, "ground_state": {"method": "r²SCAN", "program": "dft", "energy_above_hull_meV_per_atom": 15, "magnetic_order": "none"}, "notes_on_the_results": {"notes": ["Without the coupling, the valence edge at Γ has three levels within 153 meV. With it, the second pair of levels there lies 87 meV lower than the first, and the third 218 meV lower. The closest fit to one threefold level has a split-off energy of 138 meV. That doesn't count as a value, since without the coupling another level lies only 96 meV beyond them, and may be among those pairs.", "Without the coupling, the conduction edge isn't a threefold level that lies clear of the other bands, so it gets no split-off energy.", "The remaining notes are on the crystal's structure and ground state.", "The crystal lies 15 meV per atom above another structure of this formula, one from the Materials Project in space group Pnma too but with its atoms arranged differently."]}, "run_times": {"this_property": ["r²SCAN+SOC single point with band energies (32 atoms, 30 k-points, with a search for the band edges over many further k-points): 60 s on 16 vCPUs (AMD EPYC)."]}}